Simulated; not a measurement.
{"formula": "Y15Si9C", "space_group": "P6_3mc", "property": "electric field gradients and quadrupole couplings", "method": {"name": "r²SCAN", "program": "dft", "known_error": "In our tests on 74 crystals, none a known magnet or with a U, 83 quadrupole couplings lay typically 10% from the measured ones, but small ones can be far off, and in four salts with nearly degenerate d orbitals Fe's Mössbauer splittings were mostly 1.6 to 3 times too large."}, "notes": ["The gradients are for atoms at rest. Vzz is the tensor's principal value of largest size. A site's number counts its element's sites in the structure's order.", "The gradients are those of the magnetic state, whose order, uneven filling of the orbitals or slight distortion can give a site a gradient or an asymmetry that the structure's symmetry forbids. Where it makes a site's atoms differ, the largest is given."], "caution": "Some of these results are doubtful; see the notes after them.", "structure": {"cell": {"a": 14.595, "c": 6.49}, "sites": [["Y", "6c", 0.0808, 0.9192, 0], ["Y", "6c", 0.2543, 0.7457, 0.45], ["Y", "6c", 0.4127, 0.5873, 0.0121], ["Y", "12d", 0.0146, 0.3406, 0.736], ["Si", "6c", 0.1321, 0.8679, 0.4661], ["Si", "6c", 0.1991, 0.8009, 0.0168], ["Si", "6c", 0.4666, 0.5334, 0.4737], ["C", "2b", "1/3", "2/3", 0.2323]], "relaxed_in": "r²SCAN", "starting_structure": "a calculated one from the Materials Cloud three-dimensional crystals database, as copied in the data set Massive Atomic Diversity"}, "values": {"sites": {"Y1": {"Vzz_1e21_V_per_m2": -5.25, "asymmetry": 0.95}, "Y2": {"Vzz_1e21_V_per_m2": 7.88, "asymmetry": 0.51}, "Y3": {"Vzz_1e21_V_per_m2": 8.6, "asymmetry": 0.71}, "Y4": {"Vzz_1e21_V_per_m2": 1.83, "asymmetry": 0.34}, "Si1": {"Vzz_1e21_V_per_m2": 3.53, "asymmetry": 0.12}, "Si2": {"Vzz_1e21_V_per_m2": 3.5, "asymmetry": 0.37}, "Si3": {"Vzz_1e21_V_per_m2": 3.53, "asymmetry": 0.1}, "C": {"Vzz_1e21_V_per_m2": -0.09, "asymmetry": 0.0, "Vzz_axis": "along c"}}}, "ground_state": {"method": "r²SCAN", "program": "dft", "energy_above_hull_meV_per_atom": 0, "magnetic_order": "ferromagnetic", "kind_of_order_is_decided_in_this_method": false}, "notes_on_the_results": {"notes": ["At C, a coarser mesh of k-points changes the gradient by 6%.", "By Löwdin's projections, C's p orbital along the axis of Vzz holds 1.18 electrons, and the two across it 1.14 each on average. These counts move charge from anions to cations, so they compare only between sites with like neighbours, and to about 0.03 electron. In our tests an imbalance of under 0.2 electron followed the gradient poorly.", "At Y1, Y2, Y3, Y4, Si1, Si2 and Si3, a coarser mesh of k-points may change the gradient by up to a quarter, or by 0.04 × 10²¹ V/m² where it is small.", "Where the asymmetry is near 1, Vzz's sign and axis say little.", "The remaining notes are on the crystal's structure and ground state.", "DFT often gives a metal weak moments that the real one lacks, so this one's may not be real."]}, "run_times": {"this_property": ["r²SCAN single point with electric field gradients, 2 runs (50 atoms, spin-polarised): 3.5 min (63 k-points) and 5.8 min (128 k-points) on 16 vCPUs (AMD EPYC).", "r²SCAN single point (50 atoms, 128 k-points, spin-polarised): 7.1 min on 16 vCPUs (AMD EPYC).", "Together these used 4.4 vCPU-hours."]}}